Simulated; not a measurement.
{"formula": "SnTe2S6", "space_group": "C2/m", "property": "Seebeck coefficient against doping and temperature", "of": {"carriers": "holes"}, "method": {"name": "Boltzmann equation at a constant relaxation time, on r²SCAN's bands with spin–orbit coupling and without rVV10", "program": "The DFT code and BoltzTraP2 26.3.1", "known_error": "In our tests on 18 doped crystals with gaps under 1 eV in r²SCAN, it missed 76 measured coefficients by 24 μV/K in the median, and nine in ten by under 100."}, "notes": ["BoltzTraP2 interpolated the bands from 546 k-points that symmetry leaves distinct, and misses further points near the edges by about 1 meV.", "Each mass is that of one parabolic band with as many holes and the same conductivity or Seebeck coefficient. Those are of the holes alone, and count the undoped crystal's own among them.", "The values without an axis are for grains of all orientations side by side. In so low a symmetry the axes are the conductivity's principal ones, which are found anew at each doping and temperature.", "While one sign of carrier conducts, the coefficient depends on how the relaxation time changes with energy, and not on its length. The second set of values has scattering in proportion to the density of states, which in doped crystals missed measurements by more, nearly always falling short, and sometimes had the wrong sign.", "The highest power factor is sought among the dopings of 10¹⁷ to 10²¹ per cm³ that give the coefficient the carriers' own sign, and leave the Fermi level within 0.5 eV of the gap.", "Doping only moves the Fermi level in the static crystal's bands, which is crude at 10²¹ per cm³. Phonon drag and polarons are left out, and whether the crystal can be so doped or so heated isn't calculated.", "The remaining notes are on the crystal's structure and ground state.", "Without spin–orbit coupling, a narrow gap in r²SCAN+rVV10 of a compound of Sb, Te, Hg or Tl can be too wide as well as too narrow."], "caution": "Some of these results are doubtful; see the notes after them.", "structure": {"cell": {"a": 16.111, "b": 3.753, "c": 7.366, "beta": 100.21}, "sites": [["Sn", "2a", 0, 0, 0], ["Te", "4i", 0.3361, 0, 0.6772], ["S", "4i", 0.1585, 0, 0.0524], ["S", "4i", 0.1547, 0, 0.5658], ["S", "4i", 0.4973, 0, 0.7528]], "relaxed_in": "r²SCAN+rVV10", "starting_structure": "a calculated one from the Alexandria database"}, "values": {"net_doping_per_cm3": [1e+18, 1e+19, 1e+20, 1e+21], "seebeck_coefficient_microvolt_per_K": {"300 K": [674, 475, 278, 92], "600 K": [726, 537, 339, 144], "900 K": [10, 518, 371, 174]}, "seebeck_coefficient_with_scattering_by_density_of_states_microvolt_per_K": {"300 K": [649, 452, 260, 94], "600 K": [583, 528, 333, 140], "900 K": [-410, 206, 361, 168]}, "seebeck_coefficient_by_axis_microvolt_per_K": {"best conducting": {"300 K": [664, 466, 268, 78], "600 K": [710, 519, 321, 161], "900 K": [-98, 516, 389, 191]}, "second": {"300 K": [685, 487, 291, 106], "600 K": [739, 555, 357, 123], "900 K": [104, 510, 350, 151]}, "third": {"300 K": [683, 485, 288, 102], "600 K": [742, 548, 350, 152], "900 K": [262, 552, 379, 178]}}, "conductivity_over_relaxation_time_1e18_per_ohm_m_s": {"300 K": [0.027, 0.27, 2.7, 24], "600 K": [0.025, 0.25, 2.5, 23], "900 K": [0.094, 0.25, 2.3, 22]}, "conductivity_over_relaxation_time_by_axis_1e18_per_ohm_m_s": {"best conducting": {"300 K": [0.043, 0.43, 4.2, 35], "600 K": [0.035, 0.35, 3.5, 31], "900 K": [0.15, 0.33, 3.1, 32]}, "second": {"300 K": [0.029, 0.29, 2.9, 30], "600 K": [0.03, 0.3, 3.0, 31], "900 K": [0.11, 0.32, 3.0, 27]}, "third": {"300 K": [0.0086, 0.086, 0.85, 8.5], "600 K": [0.0086, 0.086, 0.86, 8.6], "900 K": [0.025, 0.088, 0.85, 8.3]}}, "undoped_seebeck_coefficient_microvolt_per_K": {"600 K": -336, "900 K": -188}, "undoped_seebeck_coefficient_with_scattering_by_density_of_states_microvolt_per_K": {"600 K": -662, "900 K": -427}, "undoped_seebeck_coefficient_by_axis_microvolt_per_K": {"best conducting": {"600 K": -452, "900 K": -279}, "second": {"600 K": -233, "900 K": -96}, "third": {"600 K": -42, "900 K": 54}}, "undoped_conductivity_over_relaxation_time_1e18_per_ohm_m_s": {"600 K": 0.0042, "900 K": 0.1}, "undoped_conductivity_over_relaxation_time_by_axis_1e18_per_ohm_m_s": {"best conducting": {"600 K": 0.0068, "900 K": 0.17}, "second": {"600 K": 0.005, "900 K": 0.11}, "third": {"600 K": 0.0009, "900 K": 0.023}}, "undoped_carriers_of_each_sign_per_cm3": {"600 K": 4.3e+16, "900 K": 1.3e+18}, "fermi_level_below_the_valence_band_top_eV": {"300 K": [-0.14, -0.08, -0.02, 0.08], "600 K": [-0.33, -0.21, -0.09, 0.06], "900 K": [-0.49, -0.36, -0.18, 0.03]}, "conductivity_mass_in_electron_masses": {"300 K": [1.1, 1.1, 1.1, 1.2], "600 K": [1.1, 1.1, 1.1, 1.2], "900 K": [1.2, 1.2, 1.2, 1.3]}, "seebeck_mass_in_electron_masses": {"300 K": [4.0, 4.0, 4.0, 3.3], "600 K": [3.3, 3.3, 3.2, 2.9], "900 K": [2.8, 2.8, 2.8, 2.5]}, "highest_power_factor_over_relaxation_time_1e10_W_per_m_K2_s": {"300 K": 27, "600 K": 50, "900 K": 67}, "doping_at_that_power_factor_per_cm3": {"300 K": 4e+20, "600 K": 7e+20, "900 K": 1e+21}, "seebeck_coefficient_at_that_power_factor_microvolt_per_K": {"300 K": 169, "600 K": 172, "900 K": 177}, "gap_of_these_bands_eV": 0.83}, "ground_state": {"method": "r²SCAN+rVV10", "program": "dft", "energy_above_hull_meV_per_atom": 63, "magnetic_order": "none"}, "notes_on_the_results": {"notes": ["The undoped crystal's own electrons and holes change the coefficient by 10 μV/K or more up to 10¹⁸ per cm³ at 600 K and up to 10¹⁹ at 900 K, and the second set's often at heavier doping and lower temperature too. Those values hang on the gap, and on giving electrons and holes the same relaxation time. r²SCAN usually makes a gap too narrow. HSE06 gives these bands a gap of 1.13 eV.", "The bands have a gap of 0.83 eV, against a gap of 0.90 eV without spin–orbit coupling.", "Within 0.3 eV of their top, the valence bands have maxima at a point near k = (0.56, 0.1, 0.37) (4 valleys) and at a point near k = (0.99, 0.18, −0.5) (2 valleys, 0.09 eV lower). Here k is in the reciprocal axes of the conventional cell. Valleys with a barrier of under 15 meV between them count as one.", "The undoped values hang on the gap, and the coefficient above all on the assumption that electrons and holes have the same relaxation time. At 600 K they hold only for a perfect crystal, since a real one's defects can outnumber so few carriers. At 300 K the gap is too wide for the sums to give them."]}, "run_times": {"this_property": ["r²SCAN single point, 2 runs (9 atoms): 7 s (48 k-points) and 14 s (200 k-points) on 4 vCPUs (AMD EPYC).", "r²SCAN single point with band energies (9 atoms, 120 k-points, bands at 197 k-points): 10 s on 16 vCPUs (AMD EPYC).", "r²SCAN single point with band energies, 3 runs (9 atoms, 120 k-points): from 12 s (bands at 15 k-points) to 18 s (bands at 56 k-points) on 4 vCPUs (AMD EPYC), summing to 44 s.", "r²SCAN+SOC single point with band energies, 3 runs (9 atoms, 96 k-points): from 21 s (bands at 259 k-points) to 60 s (bands at 269 k-points) on 16 vCPUs, summing to 1.7 min.", "BoltzTraP2, band interpolation and Boltzmann transport (9 atoms, 7 bands, 546 irreducible k-points): 7 s on 4 vCPUs (Intel Xeon).", "BoltzTraP2, band interpolation and search for valleys (9 atoms, 7 bands, 546 irreducible k-points): 5 s on 4 vCPUs (Intel Xeon).", "Together these used 36 vCPU-minutes."]}}